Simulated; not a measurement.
{"formula": "AlCrTaO6", "space_group": "P4_2nm", "property": "refractive index and optical absorption", "method": {"name": "r²SCAN+U by independent particles, moved to HSE06's gap, without excitons, local fields, phonons or spin–orbit coupling", "program": "dft", "known_error": "We have no test on magnets, and in our tests on 54 other crystals with direct gaps over 1.2 eV, it missed the refractive index measured below the gap by 3% on average."}, "notes": ["HSE06 can hold up moments and open a false gap in a compound that is really a metal, as many with one d electron or a mixed valence are.", "The onsets share the error of HSE06's gap. In our tests on 44 magnetic insulators of 3d metals, HSE06 missed the measured gap, mostly an edge of absorption, by 0.7 eV on average, and was usually too wide.", "Coordinates of k are in the reciprocal axes of the conventional cell.", "The remaining notes are on the crystal's structure and ground state.", "r²SCAN+U can choose the wrong magnetic order, or give one to a crystal that really has none."], "caution": "Some of these results are doubtful; see the notes after them.", "structure": {"cell": {"a": 4.515, "c": 8.84}, "sites": [["Al", "2a", 0, 0, 0], ["Cr", "2a", 0, 0, 0.331], ["Ta", "2a", 0, 0, 0.6618], ["O", "4c", 0.1904, 0.1904, 0.165], ["O", "4c", 0.2019, 0.2019, 0.8368], ["O", "4c", 0.2029, 0.2029, 0.4971]], "relaxed_in": "r²SCAN+U (U = 1 eV on Cr)", "starting_structure": "a calculated one from the Alexandria database"}, "values": {"refractive_index_at_long_wavelengths": 2.42, "electronic_permittivity": 5.86, "refractive_index_at_589_nm": 2.81, "refractive_index_at_589_nm_by_polarisation": {"across c": 2.73, "along c": 2.97}, "birefringence_at_long_wavelengths": 0.003, "birefringence_at_589_nm": 0.249, "abbe_number": null, "onset_of_direct_absorption_at_1_per_μm_eV": 1.72, "onset_above_band_gap_eV": 0.02, "onset_of_direct_absorption_at_10_per_μm_eV": 2.17, "direct_absorption_at_589_nm_per_μm": 7.4, "efficiency_of_an_ideal_solar_cell_0.5_μm_thick_by_direct_absorption_percent": 28.1}, "ground_state": {"method": "r²SCAN+U", "program": "dft", "energy_above_hull_meV_per_atom": 59, "magnetic_order": "ferromagnetic"}, "notes_on_the_results": {"notes": ["Every transition is moved up by 1.25 eV, which makes the least direct gap 1.71 eV, as in HSE06. That is also its band gap, to within 0.02 eV.", "The transition across r²SCAN+U's least direct gap, at a point near k = (0, 0, 0.42), is weak: its Kane energy 2|p|²/m is 0.05 eV, as a mean over polarisations (0.08 across c and 0.00 along c). That is summed over the 2 transitions within about 0.03 eV of the lowest. The first transition at that point whose mean Kane energy is 1 eV or more lies 2.97 eV higher.", "Some polarisation reaches 1 per μm at 1.71 eV, and at 1.80 eV all of them do, a spread of 0.09 eV. By axis, it is first reached at 1.71 eV across c and 1.80 eV along c.", "Up to 9 eV, the mean ε₂, smoothed by 0.1 eV, has peaks of 4.1 at 2.7 eV, 3.7 at 4.9 eV and 6.8 at 7.2 eV.", "Light of 589 nm lies above the direct gap, so the index there is the real part of a complex one, which we haven't tested and which can change fast with the wavelength. The mean index doesn't rise from 656 nm to 486, where it is 2.72 and 2.69, so it has no Abbe number.", "Sunlight (AM1.5G) offers 22.7 mA/cm² above the band gap of 1.69 eV, of which a film 500 nm thick on a mirror, with no reflection at its front, absorbs 21.9. With only the radiative loss of a perfect absorber with that gap, a film's efficiency would be 28.1%. That is as uncertain as the absorption near the edge.", "The shift exceeds the gap that it corrects, so the strength of the absorption near the edge is uncertain. Where that absorption is strong, the index is uncertain too, even at long wavelengths. In a magnet one shift for all transitions is crude, and those within an ion's own shell, which colour many such crystals, are missing.", "The remaining notes are on the crystal's structure and ground state.", "In our tests on oxides of tetravalent or pentavalent Cr, so narrow a gap in r²SCAN with a U was typically a quarter of HSE06's. So it may be several times too narrow, though the only one that we could set against measurement was too wide."]}, "run_times": {"this_property": ["HSE06 single point with band energies (18 atoms, 75 k-points, bands at 5 k-points, spin-polarised): 55 s on 16 vCPUs (AMD EPYC).", "r²SCAN+U single point with independent-particle optics (18 atoms, 256 k-points, 133 bands, k·p interpolation between the k-points, spin-polarised): 48 s on 16 vCPUs (AMD EPYC).", "r²SCAN+U single point with independent-particle optics (18 atoms, 256 k-points, 1 k-point for the optics, 41 empty bands, spin-polarised): 33 s on 16 vCPUs (AMD EPYC).", "Together these used 36 vCPU-minutes."]}}